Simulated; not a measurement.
{"formula": "NaMnCrF6", "space_group": "P321", "property": "magnetic ground state among collinear orders", "method": {"name": "r²SCAN+U (U = 1.7 eV on Mn and 1 eV on Cr)", "program": "dft", "known_error": "On oxides and halides with a U in our tests, it told rightly whether a magnet has a net moment or is an antiferromagnet in 158 of 184, missed measured ordered moments by 0.3 μB on average, and gave an order to 10 of 11 that really have none. Its competing phases and elements may have used one too. Put on one zero, their energies agreed within 0.13 meV per atom in nine of ten, but about one magnetic run in fifty ended in another state."}, "notes": ["The moments are spins alone, and a site's is that within a sphere whose radius is about 0.4 of its atom's shortest bond.", "A label such as Cr1 counts that element's sites, in the structure's order.", "In our tests on five chlorides and bromides, the gap in r²SCAN with a U was up to 1.5 eV too narrow. We have tested no fluoride, whose gap may be several eV too narrow."], "caution": "Some of these results are doubtful; see the notes after them.", "values": {"magnetic_order": "ferrimagnetic", "kind_of_order_is_decided_in_this_method": false, "net_moment_μB_per_formula_unit": 6.0, "magnetisation_T": 0.6, "site_moments_μB": {"Mn": 4.25, "Cr1": -2.38, "Cr2": 2.42, "F2": 0.04, "F3": 0.04}, "list_of_orders": [{"order": "the ground state's order (spins opposed in none of the Cr2–Mn pairs at 3.16 Å and all of the Cr1–Mn pairs at 3.66 Å)", "energy_meV_per_magnetic_atom": -1.0}, {"order": "spins opposed in none of the Cr2–Mn pairs at 3.16 Å and half of the Cr1–Mn pairs at 3.66 Å", "energy_meV_per_magnetic_atom": -0.5}, {"order": "parallel spins", "energy_meV_per_magnetic_atom": 0}, {"order": "Cr opposed to Mn (spins opposed in all of the Cr2–Mn pairs at 3.16 Å and all of the Cr1–Mn pairs at 3.66 Å)", "energy_meV_per_magnetic_atom": 5.3}]}, "measured": ["Measured on NaMnCrF6 (phase not stated): saturation moment per atom 0.67 μB (4.2 K)."], "structure": {"cell": {"a": 8.988, "c": 4.983}, "sites": [["Na", "3e", 0.3699, 0, 0], ["Mn", "3f", 0.7014, 0, 0.5], ["Cr", "1a", 0, 0, 0], ["Cr", "2d", "1/3", "2/3", 0.4976], ["F", "6g", 0.097, 0.2011, 0.2214], ["F", "6g", 0.1305, 0.5911, 0.2858], ["F", "6g", 0.2248, 0.4595, 0.708]], "relaxed_in": "r²SCAN+U (U = 1.7 eV on Mn and 1 eV on Cr)", "starting_structure": "a measured one from the Crystallography Open Database"}, "ground_state": {"method": "r²SCAN+U", "program": "dft", "energy_above_hull_meV_per_atom": 0}, "notes_on_the_results": {"notes": ["By their coarse meshes of k-points, the list's energies can be several meV off.", "The magnetic order is undecided, since the lowest states are too close to rank with confidence. One of them has opposed spins and no net moment, and the values are for another. Spins are parallel out to 3.16 Å, and opposed in all of the Cr1–Mn pairs at 3.66 Å and in none of the Mn–Mn pairs at 4.65 Å.", "This is the lowest state found from 15 collinear starts. The list's distances and energies, per Mn or Cr atom, are from rougher runs with fewer k-points, on the structure relaxed from parallel spins. With the full k-points, and relaxed only where that promised a gain, this state lies 1.0 meV per Mn or Cr atom below parallel spins. Relaxing this order promised next to no gain, so its structure is the one to which the parallel start relaxed. The gap depends on the order: in r²SCAN+U and on the same k-points, another state, with opposed spins and no net moment, has a gap that is 0.10 eV wider. The list leaves out further states, from +1.4 up."]}}